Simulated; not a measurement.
{"formula": "BiInO3", "space_group": "R3c", "property": "Seebeck coefficient against doping and temperature", "of": {"carriers": "holes"}, "method": {"name": "Boltzmann equation at a constant relaxation time, on HSE06's bands with spin–orbit coupling, as our own script fitted them to its levels and r²SCAN's", "program": "The DFT code and BoltzTraP2 26.3.1", "known_error": "In our only tests with gaps over 1 eV in r²SCAN, on three oxides and TiCoSb, whose gaps reach 2.2 eV, it fell short of all 14 measured coefficients, typically by a third."}, "notes": ["BoltzTraP2 interpolated the bands from 217 k-points that symmetry leaves distinct, and misses further points near the edges by about 1 meV.", "Each mass is that of one parabolic band with as many holes and the same conductivity or Seebeck coefficient.", "The values without an axis are for grains of all orientations side by side.", "While one sign of carrier conducts, the coefficient depends on how the relaxation time changes with energy, and not on its length. The second set of values has scattering in proportion to the density of states, which in doped crystals missed measurements by more, nearly always falling short, and sometimes had the wrong sign.", "Doping only moves the Fermi level in the static crystal's bands, which is crude at 10²¹ per cm³. Phonon drag and polarons are left out, and whether the crystal can be so doped or so heated isn't calculated.", "The remaining notes are on the crystal's structure and ground state.", "With spin–orbit coupling a gap in r²SCAN is usually too narrow, so it needn't be nearer the real one than the gap without."], "caution": "Some of these results are doubtful; see the notes after them.", "structure": {"cell": {"a": 5.862, "c": 14.612}, "sites": [["Bi", "6a", 0, 0, 0], ["In", "6a", 0, 0, 0.2165], ["O", "18b", 0.0931, 0.3679, 0.2753]], "relaxed_in": "r²SCAN", "starting_structure": "a calculated one from the Alexandria database"}, "values": {"net_doping_per_cm3": [1e+18, 1e+19, 1e+20, 1e+21], "seebeck_coefficient_microvolt_per_K": {"300 K": [768, 570, 372, 175], "600 K": [826, 627, 429, 231], "900 K": [854, 656, 457, 258]}, "seebeck_coefficient_with_scattering_by_density_of_states_microvolt_per_K": {"300 K": [742, 543, 345, 150], "600 K": [805, 607, 409, 213], "900 K": [879, 681, 483, 291]}, "seebeck_coefficient_by_axis_microvolt_per_K": {"a": {"300 K": [768, 570, 372, 177], "600 K": [829, 631, 432, 234], "900 K": [858, 659, 461, 262]}, "c": {"300 K": [769, 570, 372, 172], "600 K": [820, 622, 423, 224], "900 K": [847, 649, 450, 251]}}, "conductivity_over_relaxation_time_1e18_per_ohm_m_s": {"300 K": [0.01, 0.1, 1.0, 9.8], "600 K": [0.008, 0.08, 0.79, 7.6], "900 K": [0.0061, 0.061, 0.61, 5.8]}, "conductivity_over_relaxation_time_by_axis_1e18_per_ohm_m_s": {"a": {"300 K": [0.0096, 0.096, 0.96, 9.3], "600 K": [0.0077, 0.077, 0.77, 7.4], "900 K": [0.006, 0.06, 0.6, 5.8]}, "c": {"300 K": [0.011, 0.11, 1.1, 11], "600 K": [0.0084, 0.084, 0.84, 8.0], "900 K": [0.0063, 0.063, 0.63, 6.0]}}, "fermi_level_below_the_valence_band_top_eV": {"300 K": [-0.17, -0.12, -0.05, 0.02], "600 K": [-0.4, -0.28, -0.16, -0.03], "900 K": [-0.64, -0.46, -0.28, -0.1]}, "conductivity_mass_in_electron_masses": {"300 K": [2.8, 2.8, 2.8, 2.9], "600 K": [3.5, 3.5, 3.6, 3.7], "900 K": [4.6, 4.6, 4.6, 4.8]}, "seebeck_mass_in_electron_masses": {"300 K": [8.4, 8.4, 8.3, 7.7], "600 K": [6.6, 6.6, 6.5, 6.2], "900 K": [5.4, 5.4, 5.4, 5.2]}, "highest_power_factor_over_relaxation_time_1e10_W_per_m_K2_s": {"300 K": 30, "600 K": 40, "900 K": 39}, "doping_at_that_power_factor_per_cm3": {"300 K": 1e+21, "600 K": 1e+21, "900 K": 1e+21}, "seebeck_coefficient_at_that_power_factor_microvolt_per_K": {"300 K": 175, "600 K": 231, "900 K": 258}, "gap_of_these_bands_eV": 3.81}, "ground_state": {"method": "r²SCAN", "program": "dft", "energy_above_hull_meV_per_atom": 31, "magnetic_order": "none"}, "notes_on_the_results": {"notes": ["The bands are r²SCAN's, corrected by a fit to HSE06's own levels at 48 k-points. Near the edges the fit misses a point that is left out of it by about 5 meV, on average.", "The bands have a gap of 3.81 eV, against a gap of 3.11 eV in r²SCAN with spin–orbit coupling.", "Within 0.3 eV of their top, the valence bands have maxima at a point near k = (0.06, 0.19, 1.33) (one valley, in one spin–orbit branch) and at a point near k = (0.13, 0.13, 1.5) (one valley, shared by 3 bands of one spin, 0.01 eV lower). Here k is in the reciprocal axes of the conventional cell. Valleys with a barrier of under 15 meV between them count as one. Where the coupling parts the spins, a valley that is named for a point may lie beside it.", "The highest power factor is sought among the dopings of 10¹⁷ to 10²¹ per cm³ that give the coefficient the carriers' own sign, and leave the Fermi level within 0.5 eV of the gap. At 300, 600 and 900 K it is still rising at one of those limits.", "The remaining notes are on the crystal's structure and ground state.", "Without spin–orbit coupling, a wide gap in r²SCAN of an oxide of Bi is typically within about 10% of the measured edge of absorption."]}, "run_times": {"this_property": ["r²SCAN+SOC single point with band energies, 3 runs (10 atoms, 4×4×4 k-mesh): from 11 s (bands at 40 k-points) to 22 s (bands at 97 k-points) on 16 vCPUs (AMD EPYC), summing to 54 s.", "r²SCAN+SOC single point with band energies, 4 runs (10 atoms, 4×4×4 k-mesh): from 18 s (bands at 5 k-points) to 23 s (bands at 12 k-points) on 4 vCPUs (AMD EPYC), summing to 80 s.", "Gaussian-process model of a hybrid's correction to the bands, 3 runs: 1 to 2 s each on 4 vCPUs (AMD EPYC), summing to 5 s.", "HSE06+SOC single point with band energies, 2 runs (10 atoms, 3×3×3 k-mesh, light settings): 2.2 min (bands at 19 k-points) and 3.1 min (bands at 23 k-points) on 16 vCPUs (AMD EPYC).", "BoltzTraP2, band interpolation and Boltzmann transport (10 atoms, 12 bands, 217 irreducible k-points): 9 s on 4 vCPUs (AMD EPYC).", "BoltzTraP2, band interpolation and search for valleys (10 atoms, 12 bands, 217 irreducible k-points): 4 s on 4 vCPUs (AMD EPYC).", "Together these used 1.8 vCPU-hours."]}}